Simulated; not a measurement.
{"material": "amorphous Ga₀.₇Ta₀.₃O₁.₅₄N₀.₁₇ on SiGe", "family": "amorphous insulators on silicon, germanium and other cubic channels", "design": {"channel": "SiGe", "host": "Ga", "guest": "Ta", "share": 0.3, "nitrogen": 0.1}, "what": "one cell of amorphous Ga₀.₇Ta₀.₃O₁.₅₄N₀.₁₇", "formula": "Ga30Ta13N7O67", "method": "Quenched from the melt with the learned potential PET-MAD, which also gave the vibrations, and relaxed with its cell in r²SCAN (our DFT code). The gap with vibrations is from one snapshot, so its difference from the gap at rest is noisy. A gap is at Γ. It passes over one filled level for every 20 anions, and up to as many empty ones that are spread over fewer than ten atoms. The optical permittivity is from r²SCAN in VASP.", "check_against_measurements": {"summary": "This method failed its check, against internal photoemission from one group on 12 channels and photoemission from seven groups on silicon. Between channels, a change in the insulator's conduction edge over the channel's valence edge was 0.68 eV off (root mean square), where 0.5 was allowed and predicting no change gives 0.70. A change of insulator was 0.69 eV off for electrons, against 0.64, and 0.87 for holes, against 0.92. Without silica, both were about twice as far off as predicting no change. Against internal photoemission, the conduction edges of insulators other than silica lay 0.5 eV too low on silicon, on average, and 0.5 eV too high on germanium. Barriers for holes were 0.7 eV too high on average, and Al₂O₃'s and HfO₂'s on silicon 0.9 to 2.3 eV too high. Nine of the alloy channels weren't compared, SiGe among them. The channel's gap, which the barrier for electrons subtracts, is unchecked, as are the density, the permittivity and the bonds.", "properties": {}}, "caveats": ["By our own rule, a cell is partly crystallised if its cations' strongest Bragg peak is over half a perfect crystal's. Glassy ones have 0.15 to 0.4 of it, and some lie between.", "The hybrid's gaps of these glasses can miss those of real films by about 2 eV either way. Silica's is 9.9 eV against a measured 8.9 (Afanas'ev and Stesmans, 2000)."], "quench_ps": 15.0, "partly_crystallised": false, "density_g_cm3": 5.726, "optical_permittivity_zz": 3.587, "gap_ev": {"r2scan": 3.012, "hse06": 3.975, "dielectric_dependent_pbe0": 4.972, "dielectric_dependent_pbe0_with_vibrations": 4.861}, "cations": {"Ga": {"anions_around": 4.2, "median_bond_angstrom": 1.875}, "Ta": {"anions_around": 5.538, "median_bond_angstrom": 1.955}}, "largest_force_left_ev_angstrom": 0.026, "structure_from_learned_potential": {"lattice_angstrom": [[11.841, 0.0, 0.0], [0.0, 11.841, 0.0], [0.0, 0.0, 11.841]], "sites_fractional": [["O", 0.539, 0.3589, 0.9469], ["Ga", 0.3505, 0.6964, 0.6408], ["O", 0.436, 0.5664, 0.3436], ["O", 0.7778, 0.8282, 0.0274], ["Ga", 0.319, 0.8256, 0.0931], ["O", 0.6762, 0.6344, 0.7565], ["Ga", 0.234, 0.3866, 0.1123], ["O", 0.8294, 0.6433, 0.1894], ["O", 0.6475, 0.9974, 0.4092], ["Ga", 0.8368, 0.2193, 0.6128], ["O", 0.701, 0.2251, 0.5287], ["O", 0.4532, 0.9925, 0.875], ["N", 0.3274, 0.3604, 0.7731], ["O", 0.9201, 0.9994, 0.907], ["O", 0.4523, 0.1571, 0.0468], ["O", 0.6404, 0.8172, 0.5541], ["O", 0.071, 0.4139, 0.1475], ["O", 0.1177, 0.627, 0.8406], ["Ga", 0.1141, 0.7204, 0.9654], ["Ga", 0.9439, 0.8837, 0.7974], ["O", 0.0457, 0.6319, 0.2618], ["O", 0.074, 0.0271, 0.1157], ["O", 0.9982, 0.9157, 0.657], ["O", 0.2164, 0.0375, 0.9539], ["O", 0.0009, 0.6254, 0.0266], ["Ga", 0.5966, 0.3303, 0.5731], ["Ta", 0.428, 0.5509, 0.1909], ["O", 0.7496, 0.5857, 0.9742], ["Ga", 0.6989, 0.9991, 0.2554], ["Ga", 0.9658, 0.6286, 0.7861], ["O", 0.5037, 0.1922, 0.2591], ["Ga", 0.596, 0.7637, 0.6927], ["O", 0.3178, 0.4268, 0.5187], ["Ga", 0.7918, 0.9902, 0.0047], ["Ta", 0.2326, 0.4296, 0.3865], ["O", 0.4664, 0.6168, 0.5618], ["O", 0.0858, 0.4078, 0.853], ["Ga", 0.3274, 0.9084, 0.3287], ["O", 0.9109, 0.0128, 0.3892], ["Ta", 0.1282, 0.5824, 0.59], ["O", 0.4633, 0.2442, 0.5517], ["O", 0.6797, 0.4857, 0.5552], ["O", 0.996, 0.6526, 0.634], ["Ta", 0.7121, 0.7245, 0.9067], ["O", 0.5821, 0.5306, 0.1613], ["Ta", 0.9754, 0.5458, 0.1555], ["O", 0.8398, 0.4406, 0.154], ["Ga", 0.9595, 0.0296, 0.5376], ["N", 0.2144, 0.2117, 0.5803], ["Ga", 0.4343, 0.7105, 0.876], ["Ga", 0.4702, 0.4185, 0.8229], ["O", 0.4612, 0.835, 0.3695], ["O", 0.8196, 0.0584, 0.614], ["O", 0.1127, 0.122, 0.3132], ["N", 0.9309, 0.2086, 0.2095], ["Ga", 0.0675, 0.987, 0.9661], ["Ga", 0.2251, 0.0818, 0.1088], ["O", 0.9694, 0.1989, 0.532], ["O", 0.3379, 0.037, 0.4189], ["O", 0.2494, 0.4797, 0.9943], ["O", 0.5778, 0.9655, 0.1735], ["O", 0.2672, 0.487, 0.2372], ["Ga", 0.6771, 0.0663, 0.5456], ["Ta", 0.5577, 0.5469, 0.46], ["O", 0.3004, 0.2682, 0.3639], ["N", 0.444, 0.7768, 0.7327], ["O", 0.2056, 0.8214, 0.3399], ["Ta", 0.2342, 0.4799, 0.8363], ["O", 0.2099, 0.7494, 0.5872], ["O", 0.076, 0.8514, 0.889], ["Ga", 0.0995, 0.7771, 0.2442], ["Ga", 0.4649, 0.0621, 0.1725], ["Ga", 0.8323, 0.7977, 0.1774], ["N", 0.6704, 0.8599, 0.8018], ["O", 0.3185, 0.8056, 0.9368], ["O", 0.2005, 0.2359, 0.1364], ["O", 0.5869, 0.0593, 0.669], ["O", 0.1201, 0.0019, 0.5078], ["O", 0.0823, 0.4322, 0.62], ["Ga", 0.0697, 0.2703, 0.2386], ["Ta", 0.5289, 0.2874, 0.0839], ["Ga", 0.3084, 0.9471, 0.8529], ["Ta", 0.9562, 0.0472, 0.2413], ["O", 0.6902, 0.0704, 0.9226], ["O", 0.3895, 0.6912, 0.1358], ["O", 0.8738, 0.5049, 0.7927], ["Ta", 0.6121, 0.822, 0.4017], ["O", 0.1695, 0.7748, 0.0999], ["N", 0.3297, 0.9707, 0.1727], ["O", 0.5637, 0.7211, 0.9594], ["O", 0.3993, 0.5582, 0.8614], ["O", 0.1585, 0.5681, 0.4374], ["O", 0.2444, 0.9642, 0.7201], ["O", 0.9975, 0.2289, 0.7489], ["Ga", 0.8347, 0.2866, 0.1148], ["Ga", 0.724, 0.4867, 0.7122], ["Ga", 0.0777, 0.2731, 0.6189], ["Ta", 0.9374, 0.3509, 0.8296], ["O", 0.5466, 0.3877, 0.416], ["O", 0.6374, 0.6607, 0.3848], ["O", 0.0992, 0.351, 0.3714], ["O", 0.9694, 0.8589, 0.2173], ["N", 0.8183, 0.022, 0.1566], ["O", 0.8763, 0.7479, 0.828], ["O", 0.7294, 0.8398, 0.2884], ["Ga", 0.727, 0.5456, 0.1197], ["Ga", 0.4546, 0.2584, 0.389], ["O", 0.4104, 0.3897, 0.1365], ["O", 0.6812, 0.2707, 0.1185], ["Ga", 0.333, 0.3056, 0.6233], ["Ta", 0.2112, 0.1253, 0.4425], ["Ga", 0.1554, 0.8944, 0.6228], ["Ta", 0.5968, 0.0002, 0.8152], ["O", 0.2587, 0.5708, 0.6892], ["O", 0.8818, 0.2976, 0.9631], ["O", 0.5853, 0.3973, 0.7199], ["O", 0.8088, 0.3346, 0.7122]]}, "structure_after_r2scan": {"lattice_angstrom": [[12.084, 0.175, 0.134], [0.175, 11.23, 0.162], [0.134, 0.162, 12.005]], "sites_fractional": [["O", 0.5443, 0.3409, 0.9369], ["Ga", 0.3578, 0.6965, 0.6373], ["O", 0.4136, 0.511, 0.3491], ["O", 0.7715, 0.834, 0.0169], ["Ga", 0.3216, 0.8189, 0.0921], ["O", 0.6844, 0.6344, 0.755], ["Ga", 0.2242, 0.3952, 0.1075], ["O", 0.8111, 0.6502, 0.1843], ["O", 0.6457, 0.0169, 0.4209], ["Ga", 0.8488, 0.2273, 0.625], ["O", 0.7209, 0.2355, 0.5362], ["O", 0.4539, 0.0147, 0.8561], ["N", 0.3299, 0.3498, 0.7742], ["O", 0.9249, 0.0175, 0.9133], ["O", 0.4751, 0.1397, 0.0598], ["O", 0.623, 0.8047, 0.535], ["O", 0.0613, 0.4156, 0.1458], ["O", 0.1162, 0.6256, 0.8445], ["Ga", 0.1135, 0.7142, 0.9702], ["Ga", 0.9518, 0.9026, 0.8008], ["O", 0.0235, 0.6256, 0.2674], ["O", 0.0819, 0.0219, 0.1166], ["O", 0.0158, 0.9267, 0.6639], ["O", 0.2184, 0.0466, 0.9519], ["O", 0.9911, 0.6392, 0.0323], ["Ga", 0.5852, 0.2767, 0.5995], ["Ta", 0.4251, 0.5336, 0.1942], ["O", 0.7422, 0.5829, 0.9777], ["Ga", 0.7023, 0.0088, 0.2738], ["Ga", 0.9772, 0.6454, 0.7767], ["O", 0.5109, 0.1913, 0.2634], ["Ga", 0.5984, 0.7688, 0.6838], ["O", 0.2865, 0.4377, 0.5317], ["Ga", 0.7953, 0.0024, 0.0073], ["Ta", 0.2461, 0.4404, 0.3806], ["O", 0.4544, 0.5996, 0.553], ["O", 0.0985, 0.3815, 0.8535], ["Ga", 0.3078, 0.9046, 0.3307], ["O", 0.9185, 0.0027, 0.3936], ["Ta", 0.1434, 0.5826, 0.5824], ["O", 0.4492, 0.225, 0.5566], ["O", 0.6863, 0.5299, 0.5455], ["O", 0.0186, 0.6678, 0.6302], ["Ta", 0.7158, 0.7271, 0.9007], ["O", 0.5777, 0.4873, 0.1593], ["Ta", 0.9569, 0.5505, 0.1561], ["O", 0.8311, 0.4365, 0.1595], ["Ga", 0.9713, 0.0297, 0.5356], ["N", 0.2088, 0.2096, 0.5778], ["Ga", 0.4407, 0.7078, 0.8712], ["Ga", 0.4679, 0.4073, 0.8193], ["O", 0.4344, 0.8339, 0.3869], ["O", 0.8345, 0.0524, 0.6215], ["O", 0.1046, 0.1102, 0.3087], ["N", 0.9295, 0.2002, 0.2081], ["Ga", 0.0713, 0.9965, 0.9677], ["Ga", 0.2281, 0.079, 0.1063], ["O", 0.9712, 0.2061, 0.5255], ["O", 0.3264, 0.0503, 0.3982], ["O", 0.2347, 0.4959, 0.9904], ["O", 0.5676, 0.9438, 0.2371], ["O", 0.2589, 0.499, 0.2218], ["Ga", 0.7039, 0.066, 0.5477], ["Ta", 0.56, 0.5384, 0.4602], ["O", 0.3193, 0.2783, 0.3702], ["N", 0.4501, 0.7711, 0.727], ["O", 0.1835, 0.8247, 0.3347], ["Ta", 0.2313, 0.4758, 0.836], ["O", 0.2262, 0.7544, 0.5736], ["O", 0.0771, 0.8558, 0.8942], ["Ga", 0.0952, 0.765, 0.2372], ["Ga", 0.4625, 0.053, 0.1937], ["Ga", 0.8183, 0.8156, 0.1775], ["N", 0.6663, 0.8716, 0.7859], ["O", 0.3315, 0.8112, 0.9384], ["O", 0.2005, 0.237, 0.1392], ["O", 0.609, 0.1062, 0.6726], ["O", 0.1276, 0.0059, 0.5016], ["O", 0.0774, 0.4379, 0.6304], ["Ga", 0.0644, 0.269, 0.2342], ["Ta", 0.5373, 0.2848, 0.0817], ["Ga", 0.3144, 0.9574, 0.8516], ["Ta", 0.966, 0.0328, 0.2463], ["O", 0.6879, 0.0765, 0.9259], ["O", 0.4037, 0.6891, 0.1463], ["O", 0.9017, 0.5172, 0.8196], ["Ta", 0.5888, 0.8256, 0.3852], ["O", 0.1773, 0.7595, 0.1], ["N", 0.33, 0.9649, 0.1731], ["O", 0.568, 0.7287, 0.9485], ["O", 0.401, 0.5497, 0.8662], ["O", 0.1531, 0.5742, 0.4263], ["O", 0.2517, 0.9644, 0.7212], ["O", 0.9781, 0.2255, 0.7367], ["Ga", 0.8345, 0.2796, 0.1134], ["Ga", 0.71, 0.4868, 0.6933], ["Ga", 0.0742, 0.2736, 0.6182], ["Ta", 0.9437, 0.3571, 0.8346], ["O", 0.56, 0.3695, 0.4414], ["O", 0.5932, 0.657, 0.3484], ["O", 0.126, 0.3312, 0.3654], ["O", 0.9664, 0.8543, 0.2057], ["N", 0.8132, 0.008, 0.1635], ["O", 0.877, 0.7638, 0.819], ["O", 0.7348, 0.838, 0.3091], ["Ga", 0.7149, 0.5434, 0.1234], ["Ga", 0.4662, 0.2487, 0.3976], ["O", 0.4001, 0.385, 0.1173], ["O", 0.6861, 0.2567, 0.1123], ["Ga", 0.3233, 0.2994, 0.6267], ["Ta", 0.2035, 0.1474, 0.4301], ["Ga", 0.1677, 0.9021, 0.621], ["Ta", 0.6008, 0.0206, 0.813], ["O", 0.2579, 0.5765, 0.6979], ["O", 0.8864, 0.2957, 0.9653], ["O", 0.5778, 0.3938, 0.7057], ["O", 0.8121, 0.3598, 0.7147]]}, "run_times": ["r²SCAN and HSE06 on the channel's crystal in our DFT code (8 atoms): 40 s on 16 vCPUs (AMD EPYC).", "melt, quench and vibrations of the glass with PET-MAD, 6 runs (117 atoms): 1,691 to 1,988 s each on 4 vCPUs (AMD EPYC, Intel Xeon).", "r²SCAN relaxation of the glass in our DFT code, 6 runs (117 atoms): 135 to 713 s each on 16 vCPUs (AMD EPYC, Intel Xeon).", "levels of the glass in our DFT code, once with HSE06 and twice with dielectric-dependent PBE0, 6 runs (117 atoms): 462 to 620 s each on 16 vCPUs (AMD EPYC, Intel Xeon).", "melt and quench of the insulator on the channel with PET-MAD, 10 runs (239 atoms): 465 to 1,227 s each on 16 vCPUs (AMD EPYC, Intel Xeon).", "r²SCAN relaxation of the stack in our DFT code, 10 runs (239 atoms): 281 to 598 s each on 16 vCPUs (AMD EPYC, Intel Xeon)."]}